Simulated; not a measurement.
{"formula": "Fe3P", "space_group": "I-4", "property": "the elastic constants, and the bulk, shear and Young's moduli, in HSE06+D3", "method": {"name": "small strains in HSE06, starting from the crystal as relaxed in HSE06+D3", "program": "dft", "run_in": "HSE06+D3", "in_general": "The crystal is relaxed in HSE06, with D3 dispersion if its ground state is in HSE06+D3 or has layers, chains or molecules, and strained slightly along each independent direction, in its magnetic order. Each cell's atoms are relaxed on a coarse k-mesh, and r²SCAN's change of stress on a fine one corrects for that, except in magnetic, correlated or nearly gapless insulators. The moduli are Hill's means at 0 K. The DFT code relaxes the crystal and each strained cell's atoms, and gives the stresses. Our own scripts combine them and fit the constants.", "caveats": ["A hybrid's shear constants of a metal may be far from converged on this k-mesh, and any instability may be the mesh's. In one test in PBE0, C₁₁ − C₁₂ ran from −29 to +86 GPa over five meshes.", "Those differ slightly, which adds to the error of any difference between the runs, and can by itself fail a check."]}, "caution": "Some of these results are doubtful; see the notes after them.", "values": {"bulk_modulus_in_HSE06+D3_in_GPa": null, "shear_modulus_in_HSE06+D3_in_GPa": null, "Young's_modulus_in_HSE06+D3_in_GPa": null}, "structure": {"cell": {"a": 9.109, "c": 4.449}, "sites": [["Fe", "8g", 0.0109, 0.1457, 0.2421], ["Fe", "8g", 0.0857, 0.5976, 0.0198], ["Fe", "8g", 0.1921, 0.7085, 0.4799], ["P", "8g", 0.0205, 0.2083, 0.7374]], "relaxed_in": "HSE06+D3", "starting_structure": "a calculated one from the Materials Project"}, "notes_on_the_results": {"notes": ["The DFT code strained the relaxed crystal in HSE06+D3. Its largest moment is 3.02 μB. Its stresses are corrected for a coarse k-mesh by runs of r²SCAN+rVV10. r²SCAN has next to no gap there, so that correction is rough. In our tests on six metals, a third fewer k-points along each axis of the coarse mesh moved the bulk modulus by up to 1% and the shear modulus by up to 17%. None of the six had moments, and a magnet's moduli may move more. HSE06 is poor for d metals. In a magnetic alloy or element, HSE06+D3 has several states of the d orbitals, and one of lower symmetry may lie below this one. In our tests in HSE06 one did in four of eight such metals, by 0.04 to 0.21 eV per atom.", "Stiffness: a strain of about 2% moves atoms by up to 0.33 Å, too far for the stresses to be taken as linear in it, so there are no reliable elastic constants. The crystal is very soft along that motion, or unstable. Atoms of the site Fe3 move furthest, one of them roughly along [120], under the strain ε₃ = +2%, ε₄ = +3%, ε₆ = +3% (x along a and y in the plane of a and b).", "A linear fit to the stresses all the same gives, in GPa, C₁₁ = 199, C₁₂ = 198, C₁₃ = 60.1, C₃₃ = −13.4, C₄₄ = 59.7, C₆₆ = 98.0, C₁₆ = 4.1 (atoms relaxed under strains of about 2%, x along a and y in the plane of a and b). By those the crystal would be mechanically unstable. These numbers may be far off, and don't count as results."], "on_the_method": {"caveats": ["r²SCAN has next to no gap there, so that correction is rough. In our tests on six metals, a third fewer k-points along each axis of the coarse mesh moved the bulk modulus by up to 1% and the shear modulus by up to 17%.", "None of the six had moments, and a magnet's moduli may move more. HSE06 is poor for d metals. In a magnetic alloy or element, HSE06+D3 has several states of the d orbitals, and one of lower symmetry may lie below this one. In our tests in HSE06 one did in four of eight such metals, by 0.04 to 0.21 eV per atom."]}}, "run_times": {"this_calculation": ["r²SCAN+rVV10 relaxation in a fixed cell for the elastic constants, 5 runs (16 atoms, 10×10×10 k-mesh, spin-polarised): from 12 min (9 steps) to 75 min (13 steps) on 16 vCPUs, summing to 3.7 h.", "HSE06+D3 relaxation in a fixed cell for the elastic constants, 5 runs (16 atoms, 24 k-points, spin-polarised): from 9.8 min (7 steps) to 32 min (12 steps) on 16 vCPUs, summing to 92 min.", "r²SCAN+rVV10 single point for the elastic constants, 7 runs (16 atoms, spin-polarised): from 11 s (24 k-points) to 20 s (45 k-points) on 4 vCPUs (AMD EPYC), summing to 1.9 min.", "r²SCAN+rVV10 single point for the elastic constants, 2 runs (16 atoms, 45 k-points, spin-polarised): 10 to 20 s each on 16 vCPUs (AMD EPYC).", "r²SCAN+rVV10 single point for the elastic constants, 5 runs (16 atoms, 10×10×10 k-mesh, spin-polarised): 2.5 to 16 min each on 16 vCPUs, summing to 37 min.", "HSE06+D3 single point for the elastic constants, 4 runs (16 atoms, 45 k-points, spin-polarised): 6.0 to 15 min each on 16 vCPUs, summing to 35 min.", "Together these used 103 vCPU-hours."]}}